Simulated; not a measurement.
{"formula": "Ti3TaSe8", "space_group": "R-3m", "property": "Bader charges", "method": {"name": "r²SCAN+rVV10, with Bader's analysis of the density", "program": "our DFT code", "known_error": "In our tests on over 100 crystals, our DFT code's and VASP's mean charges of an element differed by 0.01 e in the median, and by about 0.3 e at most, in perchlorates, where our DFT code's match a calculation with all the electrons."}, "notes": ["A Bader charge is not an oxidation state: in a salt it's usually smaller, and in an alloy it also counts how the atoms share the space.", "Our own script averages the atoms' charges, and gives any maximum of the density on a bond between two like atoms of a non-metal or metalloid to those atoms.", "Electrons between the atoms, as in an electride, count as an atom's unless the density has a maximum there.", "The values leave out spin–orbit coupling."], "structure": {"cell": {"a": 7.054, "c": 18.938}, "sites": [["Ti", "9d", 0.5, 0, 0.5], ["Ta", "3b", 0, 0, 0.5], ["Se", "6c", 0, 0, 0.2476], ["Se", "18h", 0.1657, 0.8343, 0.0843]], "relaxed_in": "r²SCAN+rVV10", "starting_structure": "a calculated one from the Alexandria database"}, "values": {"mean_charges_e": {"Ti": 1.68, "Ta": 1.85, "Se": -0.86}, "mean_basin_volumes_Å3": {"Ti": 9.6, "Ta": 13.2, "Se": 28.8}}, "ground_state": {"method": "r²SCAN+rVV10", "program": "our DFT code", "energy_above_hull_meV_per_atom": 8, "magnetic_order": "none"}, "notes_on_the_results": {"notes": ["The remaining notes are on the crystal's structure and ground state.", "The crystal's relaxation began in space group C2/m with 12 atoms in the primitive cell, and ended within 0.03 Å of the higher symmetry of space group R-3m."]}, "run_times": {"this_property": ["Our DFT code, r²SCAN+rVV10 single point with Bader charges (12 atoms, 336 k-points): 27 s on 16 vCPUs (AMD EPYC)."]}}